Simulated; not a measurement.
{"formula": "Fr2PbBr2Cl2", "space_group": "I4/mmm", "property": "electric field gradients and quadrupole couplings", "method": {"name": "r²SCAN+rVV10", "program": "dft", "known_error": "In our tests on 74 crystals, 83 quadrupole couplings of various elements lay typically 10% from the measured ones, and within 25% four times in five, though small ones can be far off."}, "notes": ["The gradients are for atoms at rest. Vzz is the tensor's principal value of largest size. A coupling is the size of eQVzz/h, for the isotope's tabulated quadrupole moment Q (Stone, IAEA, INDC(NDS)-0833, 2021).", "Spin–orbit coupling is left out, which can move the gradients at and beside Pb. In our tests it moved some heavy elements' by next to nothing, and Bi's in Bi₂Se₃ by over half.", "We haven't compared a gradient at Fr and Pb with measurement, so the known error doesn't cover it.", "The remaining notes are on the crystal's structure and ground state.", "Nearly all the compounds of Fr from which the hull is built are copies of like elements' compounds, so a missing competing phase is likelier than usual.", "Without spin–orbit coupling, the gap in r²SCAN+rVV10 of a halide of Tl or Pb is typically about 10% too narrow.", "With spin–orbit coupling a gap in r²SCAN+rVV10 is usually too narrow, so it needn't be nearer the real one than the gap without."], "structure": {"cell": {"a": 5.619, "c": 18.225}, "sites": [["Fr", "4e", 0, 0, 0.3634], ["Pb", "2a", 0, 0, 0], ["Br", "4e", 0, 0, 0.1646], ["Cl", "4c", 0, 0.5, 0]], "relaxed_in": "r²SCAN+rVV10", "starting_structure": "a guess, made by putting other elements into another crystal's structure, with its cell estimated from like compounds, by learned potentials and a fit to DFT's volumes"}, "values": {"sites": {"Fr": {"Vzz_1e21_V_per_m2": -2.83, "asymmetry": 0.0}, "Pb": {"Vzz_1e21_V_per_m2": -7.96, "asymmetry": 0.0}, "Br": {"Vzz_1e21_V_per_m2": 9.35, "asymmetry": 0.0, "isotope": "79Br", "quadrupole_coupling_size_MHz": 69.8, "highest_NQR_line_MHz": 34.9}, "Cl": {"Vzz_1e21_V_per_m2": 7.89, "asymmetry": 0.17, "Vzz_axis": "at right angles to c (towards a neighbouring Pb)", "isotope": "35Cl", "quadrupole_coupling_size_MHz": 15.6, "highest_NQR_line_MHz": 7.83}}}, "ground_state": {"method": "r²SCAN+rVV10", "program": "dft", "energy_above_hull_meV_per_atom": 1, "magnetic_order": "none"}, "notes_on_the_results": {"notes": ["By Löwdin's projections, Cl's p orbital along the axis of Vzz holds 1.71 electrons, and the two across it 1.94 each on average. These counts move charge from anions to cations, so they compare only between sites with like neighbours, and to about 0.03 electron. In our tests such counts followed large changes of a gradient, but not always those of about 10%."]}, "run_times": {"this_property": ["r²SCAN+rVV10 single point with electric field gradients (7 atoms, 147 k-points): 36 s on 4 vCPUs (Intel Xeon).", "r²SCAN+rVV10 single point (7 atoms, 147 k-points): 35 s on 4 vCPUs (Intel Xeon).", "Together these used 4.7 vCPU-minutes."]}}